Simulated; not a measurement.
{"formula": "LaP3O9", "space_group": "Cc", "property": "point defect", "of": {"defect": "O vacancy", "site": ["O", "4a", 0.1014, 0.4971, 0.6753]}, "method": {"name": "r²SCAN supercell at one k-point, searched from several starting structures in PBEsol, corrected for its size, and set against HSE06's band edges", "program": "VASP 6.6.1, with our DFT code for the band edges and the permittivity, and pydefect 0.10.1 for the correction", "known_error": "Seven anion vacancies' levels were 0.6 eV from measured ones on average; formation energies were 0.5 eV off for Schottky and Frenkel pairs, nearly all in halides, and a like calculation of neutral oxygen vacancies was 0.8 eV off."}, "notes": ["Only the nearest neighbours are listed, so longer bonds may be left out.", "The remaining notes are on the crystal's structure and ground state.", "The gap in r²SCAN is typically 20 to 30% too narrow, by our tests."], "caution": "Some of these results are doubtful; see the notes after them.", "values": {"stable_charges": null, "transition_levels": null, "formation_energy_with_fermi_level_at_valence_band_top_eV": null, "formation_energy_with_fermi_level_in_mid_gap_eV": null}, "structure": {"cell": {"a": 14.829, "b": 6.913, "c": 10.387, "beta": 127.85}, "sites": [["La", "4a", 0, 0.2304, 0], ["P", "4a", 0.1585, 0.4086, 0.8389], ["P", "4a", 0.2568, 0.0953, 0.7739], ["P", "4a", 0.339, 0.3943, 0.6543], ["O", "4a", 0.0865, 0.3095, 0.8738], ["O", "4a", 0.1014, 0.4971, 0.6753], ["O", "4a", 0.1375, 0.0297, 0.645], ["O", "4a", 0.2302, 0.4242, 0.4688], ["O", "4a", 0.258, 0.2649, 0.8799], ["O", "4a", 0.3055, 0.1943, 0.6891], ["O", "4a", 0.3426, 0.0503, 0.3896], ["O", "4a", 0.3483, 0.4498, 0.2611], ["O", "4a", 0.4408, 0.3606, 0.6605]], "relaxed_in": "r²SCAN", "starting_structure": "a guess, made by putting other elements into another crystal's structure, and relaxing or resizing it with learned potentials"}, "ground_state": {"method": "r²SCAN", "program": "our DFT code", "energy_above_hull_meV_per_atom": 28, "magnetic_order": "none"}, "notes_on_the_results": {"notes": ["The perfect crystal gains by a distortion that a defect or a carrier set off in another calculation, so it is probably unstable at 0 K, and these numbers are for the undistorted form.", "Charges from +2 to −2 were calculated, in a supercell of 78 atoms whose images lie 10.4 Å apart. There, at one mean-value k-point, away from Γ, VASP relaxed eleven defect structures with PBEsol, and then, with r²SCAN, the best at each charge that the defect held. A relaxation stops, often at its first step in the second functional, once it is predicted to gain under 4 meV more in the first or 8 meV in the second, and that gain is counted. One that runs out of steps may have up to 50 meV left. The size correction (after Kumagai and Oba) uses a static permittivity of 6.0 to 6.1 by axis. Of two sites it is on the one that is lowest at a charge of +2, by 1.30 eV in PBEsol. Its other charges were started only there, and on another site its levels may differ. Of the nine sites that O has, only three were calculated.", "The band edges are HSE06's, by our DFT code, 7.5 eV apart. Aligned by the mean electrostatic potential, HSE06's valence-band top lies 0.83 eV below r²SCAN's, and its conduction-band bottom 0.55 eV above r²SCAN's, whose gap is 6.09 eV with the supercell's settings. Unless it is said below, a deep level stays put while those edges move, so its depth changes by that edge's shift.", "The defect's levels aren't settled, since at a charge of −1 a run didn't finish or didn't settle, and at a charge of −2 the whole cell rearranged. Started from the same rearrangement, the perfect supercell gains nothing that matters in PBEsol, so the rearrangement is the defect's own, and reaches too far for this cell.", "The study goes on without counting those runs of the defect, so none of the numbers below is settled. That leaves no calculated state at a charge of −2, though one there may be stable. It may lie far lower, so any formation energy below may be far too high, and any charge beyond those that were calculated is a guess. As the Fermi level rises through the gap, the defect's charge goes from +2 to 0, then −1. (+2/0) lies 2.57 eV above the valence-band top and 4.91 eV below the conduction-band bottom. It takes more than one electron at once (negative U), and there the charge +1 lies 0.43 eV higher. (0/−1) lies 6.47 eV above the valence-band top and 1.00 eV below the conduction-band bottom.", "At a charge of +2, one O atom nearby moves 1.0 Å towards the site, and then has 2 P at 1.63 Å, while 5 other O atoms move 0.5 to 0.7 Å. At a charge of 0, its nearest P (at first 1.49 Å away) moves about 0.25 Å inwards. At a charge of −1, with one unpaired electron and 51% of the atoms' spin on one P, its nearest P (at first 1.49 Å away) moves about 0.35 Å inwards.", "Formation energy, not settled: 1.18 eV with the Fermi level in mid-gap (−3.95 eV at the valence-band top and 0.18 eV at the conduction-band bottom), under the conditions of growth that favour the defect most, with a chemical potential, counted from the element at 0 K, of −3.11 eV for O, in equilibrium with elemental P, solid LaP₅O₁₄ from the Materials Project and solid LaPO₄ from the Materials Project. Under the conditions that favour it least, it costs 2.01 eV more. Where the energy is below zero, the defect would form until it had moved the Fermi level. These energies put the crystal 18 meV per atom above its competing phases of other formulas, which is within the functional's error, so it is taken as level with them, which narrows the chemical potentials' range or fixes them.", "At a charge of +2 the defect can capture an electron from the conduction-band bottom, which frees 4.48 eV. Its luminescence isn't settled, since its levels aren't, so these numbers are only for information. The atoms then move, by 11.1 amu^½ Å in mass-weighted distance, and give 3.39 eV to phonons, so the emission peaks at 1.09 eV. Of that relaxation, 0.34 eV is the correction for the cell's size, mostly for the ions' polarisation beyond it. The motion and its forces are only those within the cell. By the forces that set off that motion, the phonons' mean energy is 19 meV, and so the Huang–Rhys factor is 178. That makes the band 0.60 eV wide at half its height in the cold, and 1.01 eV at 300 K. The two states' parabolas cross 0.09 eV up, which is the classical barrier to capture without light. Any error in HSE06's gap passes into these energies. This capture is at the level (+2/+1), 2.99 eV above the valence-band top and 4.48 eV below the conduction-band bottom. That isn't among the levels above, since the state at a charge of +1 misses being stable by 0.43 eV where it comes nearest. In that state, with one unpaired electron and 67% of the atoms' spin on one P and one O, its nearest P (at first 1.49 Å away) moves about 0.15 Å outwards.", "At a charge of +1, −1 and −2 at least one starting structure didn't settle, or rearranged the whole cell, and is left out. It didn't settle on every site, so a lower one may have been missed. Much of the conduction-band bottom lies on La, whose 4f levels r²SCAN misplaces, so the defect's levels are less sure than usual.", "These further numbers aren't settled. A state at a charge of −2 isn't counted, since the whole cell rearranged. If it is counted, then by r²SCAN's own states, at +2, +1, 0, −1 and −2, (0/−2) lies 1.09 eV below the conduction-band bottom.", "The remaining notes are on the crystal's structure and ground state.", "The crystal lies 28 meV per atom above another structure of this formula, a measured one (COD 1530369) in space group C222_1."]}, "run_times": {"this_property": ["Our DFT code, r²SCAN single point (26 atoms, 24 k-points): 25 s on 4 vCPUs (Intel Xeon).", "Our DFT code, HSE06 single point with band energies (26 atoms, 16 k-points, bands at 2 k-points): 1.7 min on 16 vCPUs (AMD EPYC).", "Our DFT code, r²SCAN single point with band energies (26 atoms, 45 k-points, bands at 4 k-points): 10 s on 16 vCPUs (AMD EPYC).", "Our DFT code, r²SCAN DFPT Γ-point phonons, permittivity and Born charges with their ground state (26 atoms, 24 k-points, further k-points of its own for the field's response): 53 s on 16 vCPUs (AMD EPYC).", "pydefect, finite-size charge corrections, 14 runs: 2 s each on 4 vCPUs, summing to 28 s.", "Its runs, timed or not, include those on the perfect crystal, and any on an element, but not those behind its hull of competing phases."]}}